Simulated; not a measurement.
{"material": "amorphous Ga₀.₉Be₀.₁O₁.₀₅N₀.₂₆ on GaN", "family": "amorphous insulators on GaN and silicon carbide", "design": {"channel": "GaN", "host": "Ga", "guest": "Be", "share": 0.1, "nitrogen": 0.2}, "what": "one cell of amorphous Ga₀.₉Be₀.₁O₁.₀₅N₀.₂₆", "formula": "Be6Ga51N15O60", "method": "Quenched from the melt with the learned potential PET-MAD, which also gave the vibrations, and relaxed with its cell in r²SCAN (our DFT code). The gap with vibrations is from one snapshot, so its difference from the gap at rest is noisy. A gap is at Γ. It passes over one filled level for every 20 anions, and up to as many empty ones that are spread over fewer than ten atoms. The optical permittivity is from r²SCAN in VASP.", "check_against_measurements": {"summary": "Barriers for holes were compared with 18 photoemission values from three groups, mostly of simple oxides on GaN. A change of insulator within one group's values was 0.63 eV off, against 1.03 eV for predicting no change, but among the metal oxides alone it was hardly better than predicting no change. Barriers for electrons failed the same check (1.6 eV off, no better than no change), and oxynitrides, the interface's own dipole and the other properties are unchecked.", "properties": {"barrier for holes": {"bar": "missed, with an error in a change of 0.63 eV, where 0.5 was allowed and predicting no change gives 1.03", "least_change_taken_as_resolved": "0.65 eV"}}, "failed": {"barrier for electrons": "an error in a change of 1.63 eV, against a bar of 0.50 and 1.60 for predicting no change"}}, "known_limit": "Against 12 measured cases on GaN and SiC, ten of this method's conduction edges were within about 0.8 eV, as often high as low. MgO's was about 3 eV too low, and that of an oxide of Al and Ti 1.5 eV too high. So a change in the barrier for electrons between insulators was no better than predicting none.", "caveats": ["By our own rule, a cell is partly crystallised if its cations' strongest Bragg peak is over half a perfect crystal's. Glassy ones have 0.15 to 0.4 of it, and some lie between.", "The hybrid's gaps of these glasses can miss those of real films by about 2 eV either way. Silica's is 9.9 eV against a measured 8.9 (Afanas'ev and Stesmans, 2000), and MgO's barriers on GaN are 2.3 eV for holes and 0.1 for electrons, against a measured 1.2 and 2.8 (Supardan and colleagues, 2019)."], "quench_ps": 14.4, "partly_crystallised": false, "density_g_cm3": 4.743, "optical_permittivity_zz": 3.748, "gap_ev": {"r2scan": 2.174, "hse06": 3.126, "dielectric_dependent_pbe0": 3.994, "dielectric_dependent_pbe0_with_vibrations": 3.809}, "cations": {"Be": {"anions_around": 3.0, "median_bond_angstrom": 1.567}, "Ga": {"anions_around": 4.196, "median_bond_angstrom": 1.895}}, "largest_force_left_ev_angstrom": 0.036, "structure_from_learned_potential": {"lattice_angstrom": [[11.916, 0.0, 0.0], [0.0, 11.916, 0.0], [0.0, 0.0, 11.916]], "sites_fractional": [["Ga", 0.4144, 0.3234, 0.5481], ["O", 0.821, 0.6488, 0.9745], ["Be", 0.8678, 0.872, 0.591], ["O", 0.4406, 0.9375, 0.8983], ["O", 0.2216, 0.2294, 0.7283], ["O", 0.917, 0.8274, 0.3667], ["Ga", 0.5127, 0.0568, 0.1732], ["O", 0.1033, 0.67, 0.916], ["O", 0.485, 0.5408, 0.4951], ["Ga", 0.7595, 0.1556, 0.2549], ["Ga", 0.3836, 0.4905, 0.9408], ["O", 0.81, 0.3683, 0.0181], ["Ga", 0.1883, 0.4563, 0.4456], ["Ga", 0.8421, 0.9276, 0.8022], ["Ga", 0.7788, 0.2466, 0.9246], ["Ga", 0.9677, 0.1732, 0.7569], ["Be", 0.3919, 0.0435, 0.956], ["O", 0.9092, 0.5703, 0.7854], ["N", 0.0239, 0.1943, 0.6017], ["Ga", 0.9889, 0.749, 0.2577], ["O", 0.7452, 0.6534, 0.1894], ["Ga", 0.7872, 0.5352, 0.0626], ["Be", 0.6882, 0.7596, 0.7008], ["Ga", 0.7553, 0.3366, 0.4018], ["Ga", 0.6805, 0.8001, 0.1632], ["O", 0.3353, 0.7196, 0.8622], ["O", 0.6091, 0.9162, 0.0584], ["Ga", 0.3309, 0.1702, 0.3379], ["N", 0.4505, 0.932, 0.2443], ["O", 0.4656, 0.5081, 0.2545], ["O", 0.6596, 0.1125, 0.1439], ["Ga", 0.9795, 0.3449, 0.5747], ["O", 0.293, 0.2713, 0.2131], ["O", 0.8297, 0.3413, 0.54], ["O", 0.0113, 0.4273, 0.9605], ["N", 0.4373, 0.3526, 0.6996], ["N", 0.7154, 0.4945, 0.3969], ["N", 0.852, 0.2838, 0.7856], ["O", 0.4499, 0.7841, 0.4562], ["Ga", 0.3113, 0.5627, 0.2191], ["Ga", 0.1818, 0.2242, 0.5591], ["Ga", 0.5851, 0.3989, 0.9549], ["Ga", 0.1733, 0.9282, 0.1636], ["O", 0.0396, 0.4708, 0.4982], ["O", 0.8163, 0.3009, 0.259], ["Ga", 0.1595, 0.4282, 0.9823], ["Ga", 0.5097, 0.6774, 0.5508], ["Ga", 0.2825, 0.8774, 0.8887], ["N", 0.5235, 0.5263, 0.8688], ["O", 0.3321, 0.7168, 0.2527], ["O", 0.3963, 0.1745, 0.4913], ["N", 0.2508, 0.4779, 0.8542], ["O", 0.3843, 0.5815, 0.0679], ["O", 0.8573, 0.0445, 0.2671], ["Ga", 0.5885, 0.8976, 0.9048], ["Ga", 0.3016, 0.731, 0.4043], ["Ga", 0.0081, 0.5704, 0.6625], ["O", 0.9009, 0.4888, 0.1711], ["O", 0.478, 0.1593, 0.2882], ["O", 0.6736, 0.4447, 0.6604], ["O", 0.846, 0.127, 0.0065], ["Ga", 0.9469, 0.8656, 0.0405], ["N", 0.1737, 0.5438, 0.1217], ["Ga", 0.0636, 0.8623, 0.4332], ["N", 0.2535, 0.37, 0.5573], ["Ga", 0.8085, 0.9382, 0.3642], ["Ga", 0.1404, 0.8036, 0.6501], ["Ga", 0.2138, 0.6285, 0.8059], ["O", 0.8874, 0.5976, 0.5551], ["Ga", 0.9079, 0.3349, 0.1341], ["Ga", 0.054, 0.5184, 0.2255], ["N", 0.1837, 0.1941, 0.3994], ["O", 0.1208, 0.8299, 0.2815], ["Be", 0.9669, 0.569, 0.4565], ["O", 0.4322, 0.1189, 0.0518], ["O", 0.0459, 0.98, 0.0745], ["N", 0.9715, 0.6098, 0.3295], ["O", 0.5886, 0.0138, 0.4697], ["O", 0.2068, 0.0464, 0.2527], ["O", 0.7951, 0.8289, 0.6924], ["O", 0.8112, 0.8843, 0.1059], ["N", 0.0317, 0.2425, 0.1418], ["Ga", 0.7385, 0.0136, 0.0471], ["O", 0.1192, 0.4055, 0.3086], ["Ga", 0.9364, 0.4174, 0.8292], ["Ga", 0.3544, 0.2527, 0.074], ["Ga", 0.9519, 0.0602, 0.5474], ["Ga", 0.1382, 0.261, 0.2543], ["O", 0.0127, 0.7402, 0.1051], ["N", 0.2589, 0.8333, 0.0589], ["O", 0.0313, 0.4152, 0.7035], ["O", 0.9996, 0.8494, 0.5829], ["O", 0.601, 0.778, 0.8041], ["Be", 0.6986, 0.0589, 0.542], ["Ga", 0.0045, 0.128, 0.0412], ["O", 0.5356, 0.3324, 0.4447], ["Ga", 0.5494, 0.4729, 0.3794], ["O", 0.6391, 0.4854, 0.0766], ["N", 0.8161, 0.9835, 0.5184], ["Ga", 0.4821, 0.677, 0.8256], ["O", 0.9345, 0.8357, 0.8895], ["N", 0.1401, 0.649, 0.671], ["O", 0.0483, 0.156, 0.8895], ["Ga", 0.2018, 0.1696, 0.8681], ["Ga", 0.5227, 0.4786, 0.7109], ["O", 0.9212, 0.031, 0.7213], ["O", 0.2681, 0.0452, 0.9232], ["Ga", 0.733, 0.2919, 0.6687], ["O", 0.2547, 0.5772, 0.3784], ["O", 0.6787, 0.8593, 0.312], ["Ga", 0.5289, 0.5778, 0.13], ["O", 0.6609, 0.6815, 0.5975], ["O", 0.7212, 0.9805, 0.8843], ["O", 0.4505, 0.6276, 0.6836], ["Ga", 0.9462, 0.6732, 0.8953], ["O", 0.6969, 0.193, 0.3927], ["Ga", 0.166, 0.6963, 0.0573], ["Ga", 0.7385, 0.5467, 0.5575], ["O", 0.6358, 0.276, 0.8862], ["Ga", 0.5458, 0.1657, 0.4336], ["O", 0.1997, 0.8885, 0.7599], ["Ga", 0.8158, 0.5708, 0.296], ["O", 0.0592, 0.0146, 0.4403], ["O", 0.2009, 0.8078, 0.4934], ["Ga", 0.5343, 0.901, 0.3737], ["Be", 0.1411, 0.0728, 0.3622], ["O", 0.5403, 0.7301, 0.1294], ["O", 0.2308, 0.2809, 0.9799], ["O", 0.4431, 0.3645, 0.0165], ["Ga", 0.2828, 0.378, 0.7242], ["O", 0.6737, 0.1649, 0.6136], ["Ga", 0.4019, 0.8141, 0.1535]]}, "structure_after_r2scan": {"lattice_angstrom": [[11.715, -0.042, -0.11], [-0.042, 12.138, 0.082], [-0.11, 0.082, 11.77]], "sites_fractional": [["Ga", 0.416, 0.3179, 0.5529], ["O", 0.8095, 0.6741, 0.9648], ["Be", 0.8681, 0.8701, 0.5883], ["O", 0.4387, 0.942, 0.8959], ["O", 0.2226, 0.2301, 0.7315], ["O", 0.918, 0.8307, 0.3629], ["Ga", 0.5077, 0.0572, 0.1779], ["O", 0.1028, 0.6679, 0.9161], ["O", 0.4939, 0.5388, 0.4978], ["Ga", 0.7659, 0.1607, 0.2425], ["Ga", 0.3914, 0.4851, 0.9441], ["O", 0.805, 0.3772, 0.9807], ["Ga", 0.189, 0.4563, 0.4478], ["Ga", 0.8441, 0.9294, 0.7989], ["Ga", 0.7656, 0.2349, 0.9153], ["Ga", 0.9633, 0.1754, 0.7562], ["Be", 0.389, 0.0456, 0.9544], ["O", 0.903, 0.5683, 0.7974], ["N", 0.0218, 0.1972, 0.602], ["Ga", 0.9887, 0.7486, 0.2583], ["O", 0.764, 0.6718, 0.1924], ["Ga", 0.7842, 0.5718, 0.0671], ["Be", 0.6901, 0.7564, 0.7012], ["Ga", 0.7584, 0.3393, 0.381], ["Ga", 0.6826, 0.807, 0.1631], ["O", 0.3404, 0.7185, 0.8623], ["O", 0.6116, 0.906, 0.0506], ["Ga", 0.3288, 0.1694, 0.3416], ["N", 0.448, 0.929, 0.2414], ["O", 0.4607, 0.5055, 0.255], ["O", 0.6581, 0.1005, 0.1436], ["Ga", 0.9771, 0.3454, 0.5772], ["O", 0.2918, 0.2706, 0.2161], ["O", 0.8286, 0.336, 0.5261], ["O", 0.011, 0.4151, 0.968], ["N", 0.4427, 0.3492, 0.7053], ["N", 0.7155, 0.4941, 0.3903], ["N", 0.8376, 0.274, 0.7771], ["O", 0.4504, 0.7806, 0.4562], ["Ga", 0.3099, 0.5629, 0.2203], ["Ga", 0.1804, 0.2248, 0.5602], ["Ga", 0.6004, 0.3976, 0.9716], ["Ga", 0.1812, 0.9295, 0.1676], ["O", 0.0402, 0.4677, 0.5017], ["O", 0.8098, 0.3088, 0.2319], ["Ga", 0.1625, 0.4272, 0.9839], ["Ga", 0.5083, 0.6738, 0.5531], ["Ga", 0.2841, 0.8761, 0.8887], ["N", 0.5352, 0.521, 0.8747], ["O", 0.3322, 0.714, 0.2508], ["O", 0.3972, 0.1733, 0.4967], ["N", 0.2545, 0.4767, 0.8561], ["O", 0.385, 0.5845, 0.0633], ["O", 0.8676, 0.0551, 0.271], ["Ga", 0.5867, 0.8965, 0.8956], ["Ga", 0.2982, 0.7297, 0.4022], ["Ga", 0.0024, 0.5638, 0.6737], ["O", 0.8981, 0.4973, 0.16], ["O", 0.4765, 0.1544, 0.2931], ["O", 0.677, 0.4399, 0.6566], ["O", 0.8416, 0.1276, 0.0068], ["Ga", 0.9527, 0.8717, 0.0411], ["N", 0.173, 0.5456, 0.1216], ["Ga", 0.0654, 0.8638, 0.4345], ["N", 0.2549, 0.3678, 0.5592], ["Ga", 0.8122, 0.9442, 0.3596], ["Ga", 0.1385, 0.7942, 0.6506], ["Ga", 0.2176, 0.6261, 0.8093], ["O", 0.8865, 0.5919, 0.5569], ["Ga", 0.9102, 0.3501, 0.1051], ["Ga", 0.0534, 0.5206, 0.2257], ["N", 0.1789, 0.1948, 0.4001], ["O", 0.1243, 0.8298, 0.283], ["Be", 0.9705, 0.5671, 0.4611], ["O", 0.4282, 0.1195, 0.0529], ["O", 0.0512, 0.9853, 0.0776], ["N", 0.975, 0.6097, 0.3318], ["O", 0.5867, 0.0104, 0.4677], ["O", 0.2129, 0.0432, 0.2619], ["O", 0.7961, 0.8286, 0.6921], ["O", 0.8179, 0.8924, 0.1096], ["N", 0.0253, 0.2472, 0.1412], ["Ga", 0.7361, 0.0109, 0.0431], ["O", 0.1176, 0.4072, 0.3089], ["Ga", 0.9122, 0.4133, 0.8426], ["Ga", 0.3603, 0.2545, 0.0791], ["Ga", 0.9528, 0.0619, 0.5495], ["Ga", 0.1337, 0.2654, 0.2559], ["O", 0.013, 0.7424, 0.1039], ["N", 0.2599, 0.8337, 0.0581], ["O", 0.0126, 0.412, 0.7138], ["O", 0.9982, 0.8422, 0.5827], ["O", 0.5998, 0.7762, 0.8007], ["Be", 0.6962, 0.0498, 0.5382], ["Ga", 0.0025, 0.1299, 0.0466], ["O", 0.5341, 0.3313, 0.4458], ["Ga", 0.5477, 0.4689, 0.38], ["O", 0.6494, 0.4948, 0.0908], ["N", 0.817, 0.9824, 0.517], ["Ga", 0.4867, 0.6695, 0.8292], ["O", 0.9417, 0.8426, 0.8881], ["N", 0.1366, 0.6424, 0.674], ["O", 0.0437, 0.161, 0.8923], ["Ga", 0.1996, 0.1716, 0.8729], ["Ga", 0.5287, 0.4736, 0.7157], ["O", 0.9243, 0.0327, 0.7195], ["O", 0.2632, 0.0445, 0.9211], ["Ga", 0.7303, 0.288, 0.6486], ["O", 0.2537, 0.5778, 0.3811], ["O", 0.6804, 0.8643, 0.3112], ["Ga", 0.5273, 0.5783, 0.1328], ["O", 0.6632, 0.6781, 0.5991], ["O", 0.7197, 0.9828, 0.8762], ["O", 0.4515, 0.6183, 0.6867], ["Ga", 0.9441, 0.6829, 0.8925], ["O", 0.6968, 0.1998, 0.3762], ["Ga", 0.1673, 0.6977, 0.0581], ["Ga", 0.7346, 0.5449, 0.553], ["O", 0.6168, 0.2606, 0.9179], ["Ga", 0.5522, 0.1666, 0.4409], ["O", 0.1989, 0.8802, 0.7591], ["Ga", 0.8185, 0.5718, 0.2965], ["O", 0.0644, 0.0126, 0.449], ["O", 0.2017, 0.8022, 0.4965], ["Ga", 0.5336, 0.8989, 0.3733], ["Be", 0.1403, 0.0733, 0.3658], ["O", 0.5441, 0.7269, 0.1387], ["O", 0.2356, 0.2827, 0.9809], ["O", 0.4515, 0.3702, 0.0345], ["Ga", 0.2861, 0.3755, 0.7283], ["O", 0.6613, 0.1636, 0.5939], ["Ga", 0.4047, 0.811, 0.1518]]}, "run_times": ["r²SCAN and HSE06 on the channel's crystal in our DFT code (4 atoms): 11 s on 16 vCPUs (Intel Xeon).", "melt, quench and vibrations of the glass with PET-MAD, 6 runs (132 atoms): 1,112 to 2,345 s each on 4 vCPUs (AMD EPYC, Intel Xeon).", "r²SCAN relaxation of the glass in our DFT code, 6 runs (132 atoms): 238 to 666 s each on 16 vCPUs (AMD EPYC).", "levels of the glass in our DFT code, once with HSE06 and twice with dielectric-dependent PBE0, 6 runs (132 atoms): 430 to 1,389 s each on 16 vCPUs (AMD EPYC, Intel Xeon).", "melt and quench of the insulator on the channel with PET-MAD, 10 runs (313 atoms): 888 to 1,749 s each on 16 vCPUs (AMD EPYC, Intel Xeon).", "r²SCAN relaxation of the stack in our DFT code, 10 runs (403 atoms): 403 to 1,010 s each on 16 vCPUs (AMD EPYC, Intel Xeon)."]}